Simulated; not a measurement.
{"film": "amorphous In–Ga–Zn oxide (In:Ga:Zn = 3:1:1)", "defect": "one H in an oxygen vacancy", "method": "Plane-wave PAW DFT in VASP 6.6.1, with the potentials In_d, Ga_d_GW, Zn, O and H, at 450 eV, in a periodic amorphous cell of about 72 metal atoms, made self-consistent at the one k-point (¼, ¼, ¼). Each run begins with a rough one in PBEsol, which in a charged cell gives a BRMIX warning, as it starts from neutral atoms. Every run is a single point at a structure that r²SCAN relaxed in our DFT code, in a cell that a learned potential had quenched. A defect's structure is a minimum from a search about one site. It needn't be the lowest there, nor its charge the stable one. The cell has one defect for about 100 O, and a uniform background cancels any charge. Its O are matched to the perfect film's by the least movement, which also names any vacant site, and a distance from the defect is from the nearest of that site and its H. r²SCAN and LAK are meta-GGAs, and HSE06 is a screened hybrid. A quadrupole coupling, as NMR sees it, is C_Q = eQV_zz/h, where V_zz is the largest principal value in size of the electric field gradient at the nucleus, with the atoms at rest and no spin. η is that tensor's asymmetry, from 0 to 1, and near 1 the sign of C_Q means little. Q is 2.85783 for ²H, −25.58 for ¹⁷O, 772 for ¹¹⁵In, 107 for ⁷¹Ga and 122 for ⁶⁷Zn, in mb (Pyykkö, Mol. Phys. 116, 1328, 2018), the last good to 8%. The cores are frozen, so their polarisation is left out. The atoms described are any H, any hydroxyl's O, the nearest metal to any H on metal and, where electrons are trapped, the nearby metal or pair of metals whose spheres gain most s electrons in r²SCAN. Beside an H, those must also match the metals that hold the electrons in our DFT code. If that leaves no O or no metal, the most changed one is added, which is that within 4 Å whose 1s level the defect moves most, up or down. In, Ga and Zn count as bonded to O within 2.65, 2.35 and 2.5 Å, and to H within 2.45, 2.2 and 2.25, and H to O within 1.3.", "film's_making": "The film is modelled by 8 cubic, periodic and stoichiometric cells of 168 atoms, with no surface and no hydrogen of their own. A learned potential cooled each from a melt, at 10 K/ps from 1,900 to 700 K, at no pressure. r²SCAN relaxed the cells to zero pressure, though a cube keeps a shear stress of about 1 GPa, and aged them: it put a vacancy (neutral, and +2) or a proton at each O, or a hydride beside each metal atom, relaxed, undid that and relaxed again, and kept any form that was over 0.04 eV lower with no O–O or metal–metal bond. A wider search can still find lower ones. A sputtered or ALD film isn't made so, and its structure may differ.", "known_errors": "Against PySCF's r²SCAN with all electrons in 11 small molecules, the gradients at In, Ga and Zn were on average 10 to 12% too small with the usual potentials, and 2 to 4% with semicore ones, which free the next s and p shells. With either they were about 4% too small at O, and 3% too large at H. In four cells of amorphous InGaZnO₄, semicore potentials raised In's by 10%, Ga's by 9% and Zn's by 4%. No value here is corrected for that. In five defects' cells with the usual potentials, a cutoff of 600 eV or four k-points moved an element's in r²SCAN by under 1% on average. No larger cell was tried, and no second code has repeated a film.", "lab_check": "Against seven measured couplings of Zn, Ga and O in crystalline oxides and hydroxides, r²SCAN's median miss was 20%, which misses our bar of 15%, LAK's 20% and HSE06's 18%. r²SCAN's were 20 to 26% too small at three Ga, 43% at the one Zn, and up to 17% too large at three O. With semicore potentials, which we tried afterwards, its median miss was 18%. We found none at In or H, or in a film.", "series": "Quadrupole couplings: single H atoms in oxygen vacancies in amorphous In–Ga–Zn oxide (In:Ga:Zn = 3:1:1)", "cell": {"name": "cell 1, site 95", "atoms_with_no_defect": "In42 Ga14 Zn14 O98", "side_Å": 13.01, "film's_density_g/cm³": 6.27}, "charge": "+1", "hydrogen_is": "H on metal", "metals_about_the_vacant_site_in_the_perfect_film": "In2Zn", "atoms_within_4_Å_of_the_defect_or_described_below,_by_their_numbers_in_this_cell,_xyz_in_Å": "the vacant site: -0.01 0.36 -0.09; H 167: 0.00 0.00 0.00; In 3: -0.94 -1.46 -0.46; In 18: -0.47 1.27 1.44; Zn 69: -0.39 1.17 -1.74; O 89: -1.56 1.87 -0.23; O 80: 1.30 -1.98 -0.14; O 127: 1.27 2.46 0.70; O 114: 1.24 0.24 -2.48; O 132: -1.48 -0.30 -2.53; O 108: 1.00 0.32 2.73; In 11: 2.17 -1.18 1.81; O 143: -3.02 -0.82 -0.03; O 124: -1.82 -0.12 2.59; In 13: 2.71 -1.06 -1.67; Zn 58: 3.06 1.60 0.49; O 164: -1.56 -2.75 1.25; O 142: -0.24 3.09 -2.10; Zn 64: -3.34 1.04 -0.47; O 116: 3.45 -0.32 0.20; Zn 67: 1.50 3.58 -1.09; Zn 60: 0.15 -0.96 -3.59; O 115: -1.19 -3.32 -1.28; O 92: 2.91 2.27 -1.61; O 82: -0.93 2.92 2.59; Ga 42: -1.97 3.49 -1.38; Ga 43: -3.06 -1.73 1.90", "about_this_form": ["The film doesn't go back once this defect is undone, so its changes include a lasting rearrangement."], "nuclei": [{"nucleus": "²H of atom 167", "is": "an H on metal", "neighbours_(and_how_many_O_each_metal_has)": "In at 1.80 Å (5 O), In at 1.97 Å (5 O), Zn at 2.13 Å (4 O); nearest O at 2.37 and 2.45 Å", "C_Q_MHz": {"r²SCAN": 0.053, "LAK": 0.055, "HSE06": 0.054}, "η": {"r²SCAN": 0.25, "LAK": 0.24, "HSE06": 0.28}}, {"nucleus": "¹⁷O of atom 116", "is": "the most changed O within 4 Å", "neighbours_(and_how_many_O_each_metal_has)": "Zn at 1.98 Å (5 O), Zn at 2.12 Å (4 O), In at 2.14 Å (6 O), In at 2.23 Å (5 O)", "from_the_defect_Å": 3.48, "in_the_perfect_film": "Zn at 1.92 Å (5 O), In at 2.03 Å (5 O), In at 2.17 Å (5 O)", "moved_from_there_Å": 0.33, "in_the_perfect_film_in_r²SCAN": {"C_Q_MHz": -2.63, "η": 0.9}, "C_Q_MHz": {"r²SCAN": 2.4, "LAK": 2.3, "HSE06": 2.45}, "η": {"r²SCAN": 0.74, "LAK": 0.75, "HSE06": 0.73}}, {"nucleus": "¹¹⁵In of atom 3", "is": "the nearest metal to an H on metal", "neighbours": "O at 2.04, 2.22, 2.23, 2.32 and 2.43 Å; H at 1.80 Å; nearest metal Ga at 2.93 Å", "from_the_defect_Å": 1.8, "in_the_perfect_film": "O at 2.02, 2.05, 2.23, 2.24, 2.32 and 2.47 Å; nearest metal Ga at 2.95 Å", "moved_from_there_Å": 0.08, "in_the_perfect_film_in_r²SCAN": {"C_Q_MHz": -409, "η": 0.37}, "C_Q_MHz": {"r²SCAN": -360, "LAK": -360, "HSE06": -377}, "η": {"r²SCAN": 0.5, "LAK": 0.5, "HSE06": 0.5}}], "other_atoms_within_4_Å": {"columns": "the atom (and its neighbours), its distance from the defect in Å, C_Q in MHz in the perfect film in r²SCAN, the same here in r²SCAN, LAK and HSE06, and η here in r²SCAN", "rows": ["In 18 (5 O and 1 H, was 6 O) 1.84 -302 154 154 159 0.42", "Zn 69 (4 O and 1 H, was 4 O) 1.88 -15.4 27.4 27.9 27.8 0.43", "O 89 (InGaZn2, was In2GaZn) 2.17 1.09 -2.03 -1.87 -2.17 0.77", "O 80 (In4) 2.37 1.25 1.80 1.74 1.85 0.11", "O 127 (In2Zn2) 2.59 -3.11 -2.31 -2.23 2.47 0.99", "O 114 (In2Zn2) 2.69 3.03 -2.30 -2.14 -2.41 0.86", "O 132 (InGaZn2) 2.92 -3.46 -3.41 -3.24 -3.57 0.17", "O 108 (In3Zn) 2.92 -2.05 -2.23 -2.12 -2.38 0.41", "In 11 (5 O) 3.06 -107 -96 -95 -103 0.96", "O 143 (In2GaZn) 3.13 -1.92 -2.40 -2.30 -2.47 0.27", "O 124 (In3Ga) 3.17 -1.09 -0.83 -0.74 0.92 1.00", "In 13 (6 O, was 5 O) 3.35 -234 183 181 193 0.97", "Zn 58 (5 O) 3.36 -21.3 -13.6 -14.0 -14.1 0.55", "O 164 (InGa2Zn) 3.40 -2.17 -2.22 -2.09 -2.24 0.44", "O 142 (InGaZn2) 3.40 1.49 0.87 0.78 1.02 0.32", "Zn 64 (4 O) 3.42 -21.5 30.8 31.4 31.1 0.48", "Zn 67 (5 O) 3.69 18.2 -13.0 -13.4 -13.5 0.94", "Zn 60 (5 O, was 4 O) 3.72 -14.6 -17.0 -17.4 -17.6 0.86", "O 115 (InGa2) 3.75 3.32 3.10 2.85 3.23 0.25", "O 92 (InZn3) 3.80 2.83 2.59 2.41 2.72 0.96", "O 82 (In3) 3.82 -3.02 -4.11 -3.79 -4.35 0.76", "Ga 42 (5 O) 3.91 24.3 17.9 18.2 18.5 0.59", "Ga 43 (6 O) 4.00 -25.7 -26.0 -26.3 -26.8 0.05"]}, "run_times": ["r²SCAN ground state, with core levels and field gradients, in VASP, 2 runs (168 atoms): 529 to 658 s each on 16 vCPUs (AMD EPYC, Intel Xeon).", "LAK ground state, with core levels and field gradients, in VASP (168 atoms): 859 s on 16 vCPUs (AMD EPYC).", "HSE06 ground state, with core levels and field gradients, in VASP (168 atoms): 3,793 s on 16 vCPUs (AMD EPYC)."]}